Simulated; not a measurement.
{"formula": "Ni2(SeO3)(SeO4)", "space_group": "Cm", "property": "band gap", "method": {"name": "HSE06, without phonons or spin–orbit coupling", "program": "dft", "known_error": "In our tests on 44 magnetic insulators of 3d metals, HSE06 missed the measured gap, mostly an edge of absorption, by 0.7 eV on average, and was usually too wide."}, "notes": ["HSE06's band edges were sought on its k-mesh, at points where the ground state's bands lie at or near their edges, and where its own levels pointed to a narrower gap. So a place that symmetry doesn't fix is usually taken from those bands, and is only rough.", "Excitations within a partly filled d shell can absorb light far below this gap.", "Coordinates of k are in the reciprocal axes of the conventional cell.", "The remaining notes are on the crystal's structure and ground state.", "r²SCAN+U+rVV10 can choose the wrong magnetic order, or give one to a crystal that really has none."], "values": {"band_gap_eV": 4.92, "gap_type": "indirect", "valence_top_at": "near k = (0.19, 0.45, 0.32)", "conduction_bottom_at": "zone-boundary point k = (0.5, 0.5, −0.5)", "least_direct_gap_eV": 4.97, "least_direct_gap_at": "zone-boundary point k = (0.5, 0.5, −0.5)", "sizes_of_the_largest_moments_within_atomic_spheres_μB": {"Ni": 1.71}}, "structure": {"cell": {"a": 5.786, "b": 8.47, "c": 6.969, "beta": 94.07}, "sites": [["Ni", "4b", 0, 0.1882, 0], ["Se", "2a", 0.2399, 0, 0.2815], ["Se", "2a", 0.755, 0, 0.7218], ["O", "2a", 0.041, 0, 0.7846], ["O", "2a", 0.6744, 0, 0.498], ["O", "2a", 0.9586, 0, 0.1792], ["O", "4b", 0.1822, 0.3361, 0.8378], ["O", "4b", 0.3143, 0.1614, 0.1509]], "relaxed_in": "r²SCAN+U+rVV10 (U = 2.4 eV on Ni)", "starting_structure": "a calculated one from the Alexandria database"}, "ground_state": {"method": "r²SCAN+U+rVV10", "program": "dft", "energy_above_hull_meV_per_atom": 147, "band_gap_eV": 3.79, "magnetic_order": "antiferromagnetic"}, "run_times": {"this_property": ["HSE06 single point with band energies (11 atoms, 30 k-points, bands at 6 k-points, spin-polarised): 34 s on 16 vCPUs (AMD EPYC)."]}}